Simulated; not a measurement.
{"formula": "Pt6Cu5Sn", "space_group": "Immm", "property": "plasma frequency and Fermi velocity", "method": {"name": "r²SCAN", "program": "The DFT code and BoltzTraP2 26.3.1", "known_error": "In our tests on 28 metals, its plasma frequencies missed the measured ones by 13% in the median and were mostly too high, most of all in the magnets Fe and FeSn, at 1.7 and 2.6 times the measured."}, "notes": ["BoltzTraP2 interpolated the bands from 1319 irreducible k-points. The sums over the Fermi surface are at 300 K, without spin–orbit coupling. The plasma frequency is Drude's, unscreened. All electrons are taken to have one mean free path λ, which isn't calculated. Correlations that make electrons heavier are left out."], "structure": {"cell": {"a": 3.988, "b": 7.106, "c": 11.943}, "sites": [["Pt", "4g", 0, 0.2384, 0], ["Pt", "8l", 0, 0.2544, 0.3314], ["Cu", "2b", 0, 0.5, 0.5], ["Cu", "4i", 0, 0, 0.1698], ["Cu", "4j", 0.5, 0, 0.3288], ["Sn", "2c", 0.5, 0.5, 0]], "relaxed_in": "r²SCAN", "starting_structure": "a calculated one from the Alexandria database"}, "values": {"plasma_frequency_eV": 5.78, "rms_fermi_velocity_1e5_m_per_s": 7.0, "resistivity_times_mean_free_path_1e-16_ohm_m2": 10.9, "lowest_plasma_frequency_eV": 5.23, "highest_plasma_frequency_eV": 6.35, "resistivity_times_mean_free_path_along_best_axis_1e-16_ohm_m2": 9.4, "resistivity_times_mean_free_path_along_worst_axis_1e-16_ohm_m2": 12.8}, "ground_state": {"method": "r²SCAN", "program": "dft", "energy_above_hull_meV_per_atom": 1, "magnetic_order": "none"}, "notes_on_the_results": {"notes": ["The plasma frequency is 6.35 eV along b, 5.70 along a and 5.23 along c, with a root mean square of 5.78. On their own k-mesh, these sums have 0.37 states per eV and atom at the Fermi level.", "The resistivity times λ is 9.40 × 10⁻¹⁶ Ω m² along b, 11.1 along a and 12.8 along c, with a harmonic mean of 10.9."]}, "run_times": {"this_property": ["r²SCAN single point with band energies, 8 runs (12 atoms, 300 k-points): from 13 s (bands at 93 k-points) to 35 s (bands at 660 k-points) on 16 vCPUs (AMD EPYC), summing to 3.6 min.", "BoltzTraP2, band interpolation and Boltzmann transport, 4 runs (12 atoms, 8 bands): from 13 s (93 irreducible k-points) to 23 s (1,319 irreducible k-points) on 4 vCPUs (AMD EPYC), summing to 72 s.", "Together these used 62 vCPU-minutes."]}}